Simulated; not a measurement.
{"formula": "Mg4Au2Ge", "space_group": "R-3m", "property": "orbital make-up of the electronic states", "method": {"name": "r²SCAN, with Löwdin's projections of the states", "program": "our DFT code", "known_error": "In our tests on 61 crystals, our DFT code and VASP agreed within 0.05 eV on a centre and 1 point on a share nine times in ten, but another choice of orbitals often changes a share by 10 to 60% of itself, and typically moves a centre by 0.1 eV, or by 0.3 for an early metal's d and 0.7 for a metal's p."}, "notes": ["Our DFT code projects the states on free atoms' orbitals, made orthogonal by Löwdin's method, and our own script averages over energy, so counts and shares are approximate.", "A shell's centre is the mean energy of the middle 80% of its filled states, over all its element's atoms, and its marks are the means around their 10% and 90% points. Its count includes its share of the bonds, so a formally empty shell has one too.", "Energies are from the Fermi level, and states are counted down to −12 eV, or −17 for Ge 4s and Ge 4p. A shell may have gaps between its marks, so its centre is a mean and needn't be a level. Weight in a distant band can pull a mark far out, and the centre too.", "Densities of states are of both spins, and are converged to about 5%, except beside narrow peaks and in dips. Those at the Fermi level are averaged over about 0.1 eV, so beside a steep edge they take in its tail.", "These states are calculated without spin–orbit coupling, which would split Au 5d."], "caution": "Some of these results are doubtful; see the notes after them.", "structure": {"cell": {"a": 4.536, "c": 23.283}, "sites": [["Mg", "6c", 0, 0, 0.1281], ["Mg", "6c", 0, 0, 0.3784], ["Au", "6c", 0, 0, 0.2447], ["Ge", "3a", 0, 0, 0]], "relaxed_in": "r²SCAN", "starting_structure": "a calculated one from the Alexandria database"}, "values": {"filled_shells": {"Au 5d": {"electrons_per_atom": 9.8, "centre_eV": -5.19, "lower_mark_eV": -5.7, "upper_mark_eV": -4.5}, "Ge 4s": {"electrons_per_atom": 1.8, "centre_eV": -8.48, "lower_mark_eV": -10.2, "upper_mark_eV": -3.2}, "Ge 4p": {"electrons_per_atom": 4.0, "centre_eV": -2.99, "lower_mark_eV": -6.2, "upper_mark_eV": -0.8}}, "states_at_the_fermi_level_per_eV_per_atom": 0.27, "mean_states_per_eV_per_atom_in_ranges_from_the_fermi_level": {"−1.5 to 0 eV": 0.29, "−0.3 to 0 eV": 0.27, "0 to 0.3 eV": 0.28, "0 to 1.5 eV": 0.3}, "shares_at_the_fermi_level_percent": {"Ge 4p": 14, "Au 5d": 3, "Ge 4s": 3, "the rest": 80}, "states_at_the_fermi_level_per_eV_per_atom_of_its_element": {"Au 5d": 0.029, "Ge 4s": 0.052, "Ge 4p": 0.27}}, "ground_state": {"method": "r²SCAN", "program": "our DFT code", "energy_above_hull_meV_per_atom": 103, "magnetic_order": "none"}, "notes_on_the_results": {"notes": ["Within 1.5 eV of the Fermi level the density of states, per eV and atom and averaged over about 0.1 eV, is highest (0.34) at +0.70 eV. Within 1.5 eV of the Fermi level it is lowest (0.25) at +1.45 eV.", "The rest of the states lies in shells that aren't named, such as most elements' outer s, or in no orbital, as between the atoms. At the Fermi level it is so large that the named shells are a poor description. Most metals' empty p shells aren't projected on, so their neighbours' counts and shares take in part of that weight."]}, "run_times": {"this_property": ["Our DFT code, r²SCAN single point with density of states (7 atoms, 9×9×9 k-mesh, 17×17×17 k-mesh for the density of states): 19 s on 16 vCPUs (AMD EPYC)."]}}